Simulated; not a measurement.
{"formula": "LaPtCuGa5", "space_group": "Imm2", "property": "optical response and colour of a metal", "method": {"name": "r²SCAN", "program": "dft", "known_error": "In our tests on 21 metals, its reflectance near 633 nm missed the measured one by 4 percentage points in the median, but by 19 to 28 in copper, TiN and AuAl₂, and in an earlier test by 38 in VN."}, "notes": ["The spectrum is that of independent particles, without local fields or spin–orbit coupling. The free electrons' damping isn't calculated, but taken as 0.1 eV. The transitions between bands are smeared by 0.1 eV, and their lifetimes, which would smooth peaks and dips, are left out.", "A reflectance is a flat surface's at normal incidence, and the colour is that of its mirror reflection in daylight. They and ε are means over polarisations. The film is free-standing and has that mean ε, and the sunlight is AM1.5G. The sphere is far smaller than the wavelength, and a value for a range is a mean over photon energy.", "r²SCAN misplaces the f levels of La, so the transitions from or to them are unreliable.", "The lowest plasmon is taken as the first energy at which ε₁ rises through zero with an ε₂ under 2, or under 5 if that zero is sharp. The strongest peak of energy loss can lie far higher. Over 8 eV ε₁ often grazes zero, so the plasmon can be many eV wide, and another zero could have counted. Its energy hasn't been tested against measurement."], "structure": {"cell": {"a": 4.123, "b": 7.082, "c": 9.894}, "sites": [["La", "2a", 0, 0, 0], ["Pt", "2b", 0, 0.5, 0.2323], ["Cu", "2b", 0, 0.5, 0.7501], ["Ga", "2b", 0, 0.5, 0.986], ["Ga", "4d", 0, 0.1887, 0.3508], ["Ga", "4d", 0, 0.1934, 0.6433]], "relaxed_in": "r²SCAN", "starting_structure": "a calculated one from the Open Quantum Materials Database"}, "values": {"unscreened_plasma_energy_of_free_electrons_eV": 4.53, "least_unscreened_plasma_energy_over_polarisations_eV": 4.02, "polarisation_of_plasmon_and_onset": "along a", "lowest_plasmon_eV": 13.96, "interband_onset_eV": null, "reflectance_percent": {"450 nm": 61, "550 nm": 61, "633 nm": 61, "650 nm": 61}, "permittivity_at_633_nm": {"ε1": -3.5, "ε2": 28}, "interband_ε2": {"0.5 eV": 91, "0.75 eV": 48, "1 eV": 34, "1.25 eV": 34, "1.5 eV": 30, "2 eV": 27, "3 eV": 15, "5 eV": 7.7}, "plasmonic_quality_−ε1/ε2_at_633_nm": 0.12, "colour_CIELAB": {"L*": 83, "a*": 0, "b*": 1, "C*": 1}, "sunlight_absorbed_by_an_opaque_piece_percent": 36, "daylight_through_a_10_nm_film_percent": 17, "width_of_hyperbolic_range_eV": 0.0, "absorption_of_a_small_sphere_in_water_um2_per_um3": {"400 to 700 nm": 13, "700 to 1350 nm": 4.3}, "mean_interband_ε2_from_800_to_2500_nm": 43}, "ground_state": {"method": "r²SCAN", "program": "dft", "energy_above_hull_meV_per_atom": 65, "magnetic_order": "none"}, "notes_on_the_results": {"notes": ["The free electrons' plasma energy is 4.53 eV (4.9 along a, 4.0 along b and 4.6 along c). The plasmon is given for light polarised along a, where the crystal conducts best. That polarisation's ε₁ first rises through zero at 1.56 eV, but with an ε₂ of 27 that is too damped to count as a plasmon. The lowest zero that is sharp, or has little loss, is the plasmon at 13.96 eV.", "For light polarised along a, the ε₂ of the transitions between bands is already over 1 at 0.3 eV, the lowest energy that is looked at, so no onset is given. A clear window, in which it stays under 1 just above the plasmon, is looked for only where the plasmon lies under 5 eV.", "At 633 nm, depending on the polarisation, it reflects 62% along a, 60% along b and 62% along c, a contrast of 2 points.", "The absorption of a small sphere of it in water has no strong, clear peak between 0.5 and 5 eV, but rises to 67 μm² per μm³ by 5 eV. The sphere's plasmon needs ε₁ near −3.5 and a small ε₂.", "From 1.02 eV to 1.79 eV, ε₁ is negative for one polarisation and positive for another. But to count as hyperbolic it has to be larger in size than ε₂ in both, and no such range is 0.05 eV wide. Within that stretch it comes nearest at 1.31 eV, where ε is −9.2 + 32i along a, 9.9 + 34i along b and −7.9 + 38i along c."]}, "run_times": {"this_property": ["r²SCAN single point with independent-particle optics (8 atoms, 432 k-points, 216-point k-mesh for the optics, 118 bands, k·p interpolation between the k-points): 1.8 min on 4 vCPUs (AMD EPYC)."]}}